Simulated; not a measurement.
{"formula": "RuB", "space_group": "P6_3/mmc", "property": "Bader charges", "method": {"name": "r²SCAN, with Bader's analysis of the density", "program": "our DFT code", "known_error": "In our tests on over 100 crystals, our DFT code's and VASP's mean charges of an element differed by 0.01 e in the median, and by about 0.3 e at most, in perchlorates, where our DFT code's match a calculation with all the electrons."}, "notes": ["A Bader charge is not an oxidation state: in a salt it's usually smaller, and in an alloy it also counts how the atoms share the space.", "Our own script averages the atoms' charges, and gives any maximum of the density on a bond between two like atoms of a non-metal or metalloid to those atoms.", "Electrons between the atoms, as in an electride, count as an atom's unless the density has a maximum there."], "structure": {"cell": {"a": 2.854, "c": 5.745}, "sites": [["Ru", "2a", 0, 0, 0], ["B", "2c", "1/3", "2/3", 0.25]], "relaxed_in": "r²SCAN", "starting_structure": "a calculated one from the Alexandria database"}, "values": {"mean_charges_e": {"Ru": 0.09, "B": -0.09}, "mean_basin_volumes_Å3": {"Ru": 13.0, "B": 7.3}}, "ground_state": {"method": "r²SCAN", "program": "our DFT code", "energy_above_hull_meV_per_atom": 69, "magnetic_order": "none"}, "notes_on_the_results": {"notes": ["The remaining notes are on the crystal's structure and ground state.", "The crystal lies 69 meV per atom above another structure of this formula, one built by analogy with a form of OsB, in space group P-6m2."]}, "run_times": {"this_property": ["Our DFT code, r²SCAN single point with Bader charges (4 atoms, 6,348 k-points): 18 s on 4 vCPUs (AMD EPYC)."]}}